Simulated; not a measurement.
{"formula": "Cr4Al3", "space_group": "I4/mmm", "property": "magnetic moments under pressure", "method": {"name": "r²SCAN, from cells of slightly less and more volume with the shape and atoms relaxed, at 0 K", "program": "dft", "known_error": "In our tests of r²SCAN on three strongly magnetic metals, the net moment's fall with pressure was within 12% of the measured one in two of them, but three times too small in YFe₂, and in 29 crystals whose d ln m/d ln V was 1 or more, another meta-GGA found no magnetic order in half, and typically differed by a factor of two in the rest."}, "notes": ["r²SCAN can give V, Cr or Mn moments that are too large, or that the real metal lacks, and may then make it far too soft. In one test, on ten metals in which a third or more of the atoms were of those elements and had at least 1 μB, three bulk moduli were 24 to 43% below the measured ones, and the rest within 18%.", "The remaining notes are on the crystal's structure and ground state.", "r²SCAN puts the magnetic metals Cr, Fe and Co too low in energy beside many of their compounds, so one that has been made can seem unstable, most of all where that element is among its competing phases.", "r²SCAN can give a metal moments that are too large, or that the real one lacks, and can choose the wrong order."], "structure": {"cell": {"a": 3.016, "c": 20.786}, "sites": [["Cr", "4e", 0, 0, 0.1386], ["Cr", "4e", 0, 0, 0.4257], ["Al", "2a", 0, 0, 0], ["Al", "4e", 0, 0, 0.2902]], "relaxed_in": "r²SCAN", "starting_structure": "a calculated one from the Alexandria database"}, "values": {"log_moment_slope_with_log_volume": 2.01, "hydrostatic_bulk_modulus_GPa": 109}, "ground_state": {"method": "r²SCAN", "program": "dft", "energy_above_hull_meV_per_atom": 88, "magnetic_order": "antiferromagnetic"}, "notes_on_the_results": {"notes": ["With 2% less and more volume (steps of 0.02 in ln V), and the shape and atoms relaxed, in the same magnetic order, the pressure changes by +2.29 and −2.07 GPa, which is a bulk modulus of 109 GPa. Each 1% of volume changes a by 0.28% and c by 0.43%.", "The integral of the spin density's size, which is 1.49 μB per atom, changes by −4.08% when squeezed and by +3.96% when stretched, so d ln m/d ln V is 2.01."]}, "run_times": {"this_property": ["r²SCAN relaxation in a fixed cell, 5 runs (14 atoms, 512 k-points, spin-polarised): from 15 s (1 step) to 55 s (3 steps) on 16 vCPUs (Intel Xeon), summing to 2.5 min."]}}